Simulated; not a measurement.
{"formula": "Ag3Cl2F", "space_group": "Cmc2_1", "property": "spin–orbit splittings at the band edges", "method": {"name": "r²SCAN with spin–orbit coupling", "program": "dft", "known_error": "In our tests on 11 semiconductors with no atom heavier than tellurium, r²SCAN's split-off energies were typically 5% under the measured ones (in Carrier and Wei, arXiv:cond-mat/0403409), while its gaps are usually too narrow, and its spin splittings have had only one test against measurement (Sakano et al., arXiv:1205.3005)."}, "notes": ["The bands, and so the gap, were made self-consistent with spin–orbit coupling, with no atom moved.", "Coordinates of k are in the reciprocal axes of the conventional cell.", "The remaining notes are on the crystal's structure and ground state.", "r²SCAN puts Cu's and Ag's filled d levels too high, so such a compound's gap is typically 1 to 2 eV too narrow, and can close."], "structure": {"cell": {"a": 11.573, "b": 6.787, "c": 5.996}, "sites": [["Ag", "4a", 0, 0.0504, 0], ["Ag", "8b", 0.15, 0.4779, 0.4113], ["Cl", "8b", 0.1627, 0.1719, 0.6905], ["F", "4a", 0, 0.3704, 0.1499]], "relaxed_in": "r²SCAN", "starting_structure": "a calculated one from the Alexandria database"}, "values": {"r²SCAN_gap_without_the_coupling_eV": 1.04, "r²SCAN_gap_with_the_coupling_eV": 1.01, "valence_top_at": "near k = (1, 0.29, 0)", "conduction_bottom_at": "Γ", "valence_spin_splitting_meV": 17, "conduction_spin_splitting_meV": 0, "conduction_spin_splitting_coefficient_α_eV_Å": "under 0.05"}, "ground_state": {"method": "r²SCAN", "program": "dft", "energy_above_hull_meV_per_atom": 13, "magnetic_order": "none"}, "notes_on_the_results": {"notes": ["Without the coupling, neither edge is a threefold level that lies clear of the other bands, so no split-off energy is given.", "Spins at the valence edge: the band's two branches lie 17 meV apart, with their spins along [1 0 0]. The edge is a valley away from the k-points at which time reversal makes them meet, so it has no linear coefficient.", "Spins at the conduction edge: the band's two branches lie within 1 meV of each other. Near Γ they have no splitting that is linear in k, or one with a coefficient under 0.05 eV Å. The fit gives about 0.022, which is too small to be resolved here."]}, "run_times": {"this_property": ["r²SCAN+SOC single point with band energies (12 atoms, 48 k-points, with a search for the band edges over many further k-points): 31 s on 16 vCPUs (Intel Xeon)."]}}